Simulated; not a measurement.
{"formula": "YMg30CrO32", "space_group": "P4/mmm", "property": "relaxed structure and formation energy", "method": {"name": "r²SCAN+U (U = 1 eV on Cr)", "program": "dft", "known_error": "On oxides and halides with a U in our tests, it missed measured formation enthalpies by 0.03 eV per atom and volumes by 1% on average. Its competing phases and elements may have used any of our builds. Put on one zero, their energies agreed within 0.13 meV per atom in nine of ten, but about one magnetic run in fifty ended in another state."}, "notes": ["A learned potential took the relaxation's first steps, and DFT finished it. No distortion of lower symmetry was looked for, except any that an order of spins or orbitals brings, so the crystal may be unstable against one.", "The hull is built from a list of measured and predicted phases of these elements, in the same method. Most of those were relaxed by a learned potential and then loosely by DFT, which in a few left the potential's cell as it was.", "The energies of the metals with a U, and of O₂, F₂ and Cl₂, each have a shift that is fitted to measured formation enthalpies.", "The states at the Fermi level are averaged over about 0.1 eV.", "A label such as Mg1 counts that element's sites, in the structure's order.", "The formation energy is relative to hcp Y (ferromagnetic in r²SCAN, unlike the real metal; the moments lower that metal by about 40 meV per Y atom), hcp Mg, Cr's fitted energy and O₂'s fitted energy.", "r²SCAN+U can choose the wrong magnetic order, or give one to a crystal that really has none."], "caution": "Some of these results are doubtful; see the notes after them.", "structure": {"cell": {"a": 8.507, "c": 8.506}, "sites": [["Y", "1a", 0, 0, 0], ["Mg", "1b", 0, 0, 0.5], ["Mg", "1d", 0.5, 0.5, 0.5], ["Mg", "2e", 0, 0.5, 0.5], ["Mg", "2f", 0, 0.5, 0], ["Mg", "4j", 0.258, 0.258, 0], ["Mg", "4k", 0.2516, 0.2516, 0.5], ["Mg", "8s", 0.2573, 0, 0.256], ["Mg", "8t", 0.2522, 0.5, 0.2502], ["Cr", "1c", 0.5, 0.5, 0], ["O", "2g", 0, 0, 0.2596], ["O", "2h", 0.5, 0.5, 0.2674], ["O", "4i", 0, 0.5, 0.2543], ["O", "4l", 0.2576, 0, 0], ["O", "4m", 0.2502, 0, 0.5], ["O", "4n", 0.2344, 0.5, 0], ["O", "4o", 0.2472, 0.5, 0.5], ["O", "8r", 0.2494, 0.2494, 0.2497]], "relaxed_in": "r²SCAN+U (U = 1 eV on Cr)", "before_relaxation": {"source": "a calculated one from the Materials Project", "space_group": "P4/mmm", "cell": {"a": 8.618, "c": 8.587}, "sites": [["Y", "1a", 0, 0, 0], ["Mg", "1b", 0, 0, 0.5], ["Mg", "1d", 0.5, 0.5, 0.5], ["Mg", "2e", 0, 0.5, 0.5], ["Mg", "2f", 0, 0.5, 0], ["Mg", "4j", 0.2575, 0.2575, 0], ["Mg", "4k", 0.2515, 0.2515, 0.5], ["Mg", "8s", 0.2572, 0, 0.2558], ["Mg", "8t", 0.2513, 0.5, 0.25], ["Cr", "1c", 0.5, 0.5, 0], ["O", "2g", 0, 0, 0.2596], ["O", "2h", 0.5, 0.5, 0.2632], ["O", "4i", 0, 0.5, 0.2543], ["O", "4l", 0.2572, 0, 0], ["O", "4m", 0.2504, 0, 0.5], ["O", "4n", 0.2339, 0.5, 0], ["O", "4o", 0.248, 0.5, 0.5], ["O", "8r", 0.2492, 0.2492, 0.2493]]}}, "values": {"formation_energy_eV_per_atom": -2.963, "energy_above_hull_meV_per_atom": 81, "band_gap_eV": 0.0, "states_at_fermi_level_per_eV_per_atom": 0.03, "unenhanced_sommerfeld_coefficient_mJ_per_K2_per_mol_of_atoms": 0.08, "density_g_per_cm3": 3.73, "volume_Å3_per_atom": 9.62, "magnetic_order": "ferromagnetic", "kind_of_order_is_decided_in_this_method": false, "net_moment_μB_per_formula_unit": 4.99, "dimensions_of_bonding": 3, "is_polar": false, "nearest_neighbours_Å": {"Mg–O": 1.98, "Y–O": 2.19, "Cr–O": 2.26}, "neighbours": {"Y": "6 O (4 at 2.19 and 2 at 2.21 Å) [YO₆ octahedron]", "Mg1, Mg2 and Mg3": "6 O at 1.98 to 2.15 Å [MgO₆ octahedron]", "Mg4": "6 O (2 at 1.99, 2 at 2.06 and 2 at 2.16 Å) [MgO₆ octahedron]", "Mg5, Mg6, Mg7 and Mg8": "6 O at 2.06 to 2.19 Å [MgO₆ octahedron, angles 85 to 101°]", "Cr": "6 O (4 at 2.26 and 2 at 2.27 Å) [CrO₆ octahedron]", "O1 and O4": "5 Mg at 2.04 to 2.19 Å and 1 Y at 2.19 to 2.21 Å", "O2 and O6": "5 Mg at 1.98 to 2.13 Å and 1 Cr at 2.26 to 2.27 Å", "O3, O5, O7 and O8": "6 Mg at 2.06 to 2.16 Å"}, "shortest_distances_of_other_pairs_Å": {"Mg–Cr": 2.91, "Mg–Mg": 2.93, "Y–Mg": 3.09}, "lowest_mixture_of_other_formulas": [{"formula": "MgO", "space_group": "Fm-3m", "share_of_atoms": 0.938, "formation_energy_eV_per_atom": -3.047, "structure_is_from": "the Materials Project"}, {"formula": "Y2O3", "space_group": "Ia-3", "share_of_atoms": 0.026, "formation_energy_eV_per_atom": -3.96, "structure_is_from": "the Materials Project"}, {"formula": "YCrO3", "space_group": "Pnma", "share_of_atoms": 0.026, "formation_energy_eV_per_atom": -3.226, "structure_is_from": "the Materials Project"}, {"formula": "Cr", "share_of_atoms": 0.01}], "energy_above_that_mixture_meV_per_atom": 81}, "notes_on_the_results": {"notes": ["Through its 6 O, Y shares edges with 12 Mg, and corners with 6 Mg. Through its 6 O, each Mg shares edges with 0 to 1 Y, 10 to 12 Mg and 0 to 1 Cr, and corners with 0 to 2 Y, 2 to 6 Mg (Mg–O–Mg 169 to 180°) and 0 to 2 Cr. Through its 6 O, Cr shares edges with 12 Mg, and corners with 6 Mg.", "No other structure of this formula was found to lie lower.", "The lowest calculated mixture of competing phases rests on the fitted energy of Cr, with which that metal's compounds are usually off by 0.1 eV for each of its atoms, and seldom by over 0.3. Alloys and other metal-rich compounds of Cr are left out in r²SCAN+U, and one of them might lower the mixture.", "The magnetic order is undecided, since the lowest states are too close to rank with confidence. The spins lie 8.5 Å or more apart and hardly couple, so they would be paramagnetic at all but the lowest temperatures.", "Occupations of the d shells' natural orbitals, out of 1 for each spin, with U = 1 eV on Cr: Cr, majority 0.99 × 2, 0.98 × 2, 0.95 and minority 0.08 × 2, 0.04 × 3.", "The electrons with a U may settle in several states, and this is the lowest that a search found in this cell.", "Its Fermi level lies about 0.3 eV above a gap of about 1.3 eV, with 2 electrons between them for every 64 atoms.", "The crystal comes out as a metal with its U, which suits insulators: a U favours moments, and an order of charges or orbitals that would open a gap can be missed."]}, "run_times": {"relaxation_and_ground_state": ["The learned potential PET-OMat, first guess at the structure, which DFT may not use (64 atoms): 9 s on 4 vCPUs (Intel Xeon).", "r²SCAN+U single point, 17 runs (spin-polarised): from 7 s (64 atoms, 3×3×3 k-mesh, light settings) to 1.9 min (128 atoms, 16 k-points, light settings) on 16 vCPUs, summing to 12 min.", "r²SCAN+U search for the lowest filling of the orbitals (64 atoms, 4 k-points, spin-polarised, light settings): 2.2 min on 16 vCPUs (AMD EPYC).", "r²SCAN+U search for the lowest filling of the orbitals (64 atoms, 4 k-points, spin-polarised, light settings): 61 s on 4 vCPUs (Intel Xeon).", "r²SCAN+U relaxation (64 atoms, 54 k-points, spin-polarised, 5 steps): 28 s on 16 vCPUs (AMD EPYC).", "r²SCAN+U single point with band energies, 2 runs (64 atoms, 288 k-points, spin-polarised): 2.1 min (bands at 3 k-points) and 3.3 min (bands at 58 k-points) on 16 vCPUs (Intel Xeon).", "Together these used 5.4 vCPU-hours."]}}